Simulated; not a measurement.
{"formula": "Nb2Mn3Ni", "space_group": "R-3m", "property": "orbital make-up of the electronic states", "method": {"name": "r²SCAN, with Löwdin's projections of the states", "program": "our DFT code", "known_error": "In our tests on 61 crystals, our DFT code and VASP agreed within 0.05 eV on a centre and 1 point on a share nine times in ten, but another choice of orbitals often changes a share by 10 to 60% of itself, and typically moves a centre by 0.1 eV, or by 0.3 for an early metal's d and 0.7 for a metal's p."}, "notes": ["Our DFT code projects the states on free atoms' orbitals, made orthogonal by Löwdin's method, and our own script averages over energy, so counts and shares are approximate.", "A shell's centre is the mean energy of the middle 80% of its filled states, over all its element's atoms, and its marks are the means around their 10% and 90% points. Its count includes its share of the bonds, so a formally empty shell has one too.", "Energies are from the Fermi level, and states are counted down to −12 eV, or −17 for Nb 4d. A shell may have gaps between its marks, so its centre is a mean and needn't be a level. Weight in a distant band can pull a mark far out, and the centre too.", "Densities of states are of both spins, and are converged to about 5%, except beside narrow peaks and in dips. Those at the Fermi level are averaged over about 0.1 eV, so beside a steep edge they take in its tail.", "The rest of the states lies in shells that aren't named, such as most elements' outer s, or in no orbital, as between the atoms. Most metals' empty p shells aren't projected on, so their neighbours' counts and shares take in part of that weight.", "The remaining notes are on the crystal's structure and ground state.", "A non-collinear magnetic order, of which none was calculated, may be lower.", "r²SCAN can give a metal moments that are too large, or that the real one lacks, and can choose the wrong order.", "r²SCAN's large moments on Mn made several metals' volumes over 5% too large in our tests."], "caution": "The crystal's structure or ground state is in some doubt; see the notes after the results.", "structure": {"cell": {"a": 4.958, "c": 12.011}, "sites": [["Nb", "6c", 0, 0, 0.376], ["Mn", "9d", 0.5, 0, 0.5], ["Ni", "3a", 0, 0, 0]], "relaxed_in": "r²SCAN", "starting_structure": "a calculated one from the Alexandria database"}, "values": {"filled_shells": {"Nb 4d": {"electrons_per_atom": 4.4, "centre_eV": -2.02, "lower_mark_eV": -4.4, "upper_mark_eV": -0.3}, "Mn 3d": {"electrons_per_atom": 5.7, "centre_eV": -2.84, "lower_mark_eV": -4.3, "upper_mark_eV": -0.8}, "Ni 3d": {"electrons_per_atom": 8.8, "centre_eV": -2.41, "lower_mark_eV": -3.8, "upper_mark_eV": -1.0}}, "states_at_the_fermi_level_per_eV_per_atom": 1.04, "mean_states_per_eV_per_atom_in_ranges_from_the_fermi_level": {"−1.5 to 0 eV": 1.04, "−0.3 to 0 eV": 1.05, "0 to 0.3 eV": 0.99, "0 to 1.5 eV": 0.96}, "shares_at_the_fermi_level_percent": {"Nb 4d": 41, "Mn 3d": 34, "Ni 3d": 12, "the rest": 13}, "states_at_the_fermi_level_per_eV_per_atom_of_its_element": {"Nb 4d": 1.3, "Mn 3d": 0.7, "Ni 3d": 0.78}}, "ground_state": {"method": "r²SCAN", "program": "our DFT code", "energy_above_hull_meV_per_atom": 38, "magnetic_order": "antiferromagnetic"}, "notes_on_the_results": {"notes": ["Within 1.5 eV of the Fermi level the density of states, per eV and atom and averaged over about 0.1 eV, is highest (1.25) at the upper end of that range. Within 1.5 eV of the Fermi level it is lowest (0.79) at +0.35 eV.", "The remaining notes are on the crystal's structure and ground state.", "Another structure of this formula, one from Alexandria in space group P6_3/mmc, lies 7 meV per atom below the crystal.", "In its magnetic order, a distortion strains the crystal by up to 0.6% and shifts atoms by up to 0.09 Å, which is averaged out in the structure that is given."]}, "run_times": {"this_property": ["Our DFT code, r²SCAN single point with density of states (12 atoms, 245 k-points, 1,690-point k-mesh for the density of states, spin-polarised): 2.1 min on 16 vCPUs (AMD EPYC)."]}}